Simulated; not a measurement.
{"formula": "Y4Te3S4", "space_group": "C2/m", "property": "infrared spectrum", "method": {"name": "r²SCAN+rVV10, from the harmonic vibrations at Γ and the Born charges, with the response to a field in r²SCAN", "program": "dft", "known_error": "In our tests of r²SCAN on 200 measured infrared and Raman lines of 41 crystals, half of the frequencies were within 1.6% and nine in ten within 7%, soft ones worst, but no intensity was compared with a measurement."}, "notes": ["By symmetry, the optical modes are 7Ag + 8Bg, seen in Raman spectra alone; and 6Au + 9Bu, seen in infrared spectra alone.", "Only a few kinds of bond are examined in naming a mode's motion, so it may also stretch others.", "The lines are at their harmonic, transverse frequencies. Stability away from Γ wasn't calculated. Intensities are areas, averaged over directions and for a mole of the formula as it's written. A relative one has the largest as 100, and is null where symmetry forbids the line. Brackets give the direction of the field that is absorbed. Only the main shares of the kinetic energy are given.", "The values leave out spin–orbit coupling.", "The remaining notes are on the crystal's structure and ground state.", "The gap in r²SCAN+rVV10 is typically 20 to 30% too narrow, by our tests."], "caution": "Some of these results are doubtful; see the notes after them.", "values": {"infrared_active_lines": 15, "strongest_line_cm-1": 258, "its_intensity_km_per_mol": 1690, "total_intensity_km_per_mol": 4905, "highest_polar_longitudinal_frequency_cm-1": 328, "lines": [{"frequency_cm-1": 3, "symmetry": "Bu (⊥ b)", "relative_intensity": 4, "raman_active": false, "kinetic_energy": "Te 92%"}, {"frequency_cm-1": 69, "symmetry": "Ag", "relative_intensity": null, "raman_active": true, "kinetic_energy": "Te 99%"}, {"frequency_cm-1": 76, "symmetry": "Bu (⊥ b)", "relative_intensity": 0, "raman_active": false, "kinetic_energy": "Te 64%, Y 26%"}, {"frequency_cm-1": 76, "symmetry": "Bg", "relative_intensity": null, "raman_active": true, "kinetic_energy": "Te 100%"}, {"frequency_cm-1": 85, "symmetry": "Bu (⊥ b)", "relative_intensity": 3, "raman_active": false, "kinetic_energy": "Te 71%, Y 23%"}, {"frequency_cm-1": 88, "symmetry": "Bu (⊥ b)", "relative_intensity": 11, "raman_active": false, "kinetic_energy": "Y 63%, Te 30%"}, {"frequency_cm-1": 96, "symmetry": "Au (∥ b)", "relative_intensity": 4, "raman_active": false, "kinetic_energy": "Te 86%"}, {"frequency_cm-1": 100, "symmetry": "Bg", "relative_intensity": null, "raman_active": true, "kinetic_energy": "Y 92%"}, {"frequency_cm-1": 103, "symmetry": "Au (∥ b)", "relative_intensity": 4, "raman_active": false, "kinetic_energy": "Y 80%"}, {"frequency_cm-1": 107, "symmetry": "Bg", "relative_intensity": null, "raman_active": true, "kinetic_energy": "Y 93%"}, {"frequency_cm-1": 118, "symmetry": "Bg", "relative_intensity": null, "raman_active": true, "kinetic_energy": "Y 89%"}, {"frequency_cm-1": 124, "symmetry": "Ag", "relative_intensity": null, "raman_active": true, "kinetic_energy": "Y 82%"}, {"frequency_cm-1": 146, "symmetry": "Bu (⊥ b)", "relative_intensity": 2, "raman_active": false, "kinetic_energy": "Te 54%, Y 40%"}, {"frequency_cm-1": 147, "symmetry": "Au (∥ b)", "relative_intensity": 14, "raman_active": false, "kinetic_energy": "Te 59%, Y 35%"}, {"frequency_cm-1": 169, "symmetry": "Ag", "relative_intensity": null, "raman_active": true, "kinetic_energy": "Y 65%, S 20%, Te 15%"}, {"frequency_cm-1": 183, "symmetry": "Ag", "relative_intensity": null, "raman_active": true, "kinetic_energy": "Y 50%, Te 41%"}, {"frequency_cm-1": 184, "symmetry": "Au (∥ b)", "relative_intensity": 0, "raman_active": false, "kinetic_energy": "Y 88%"}, {"frequency_cm-1": 198, "symmetry": "Ag", "relative_intensity": null, "raman_active": true, "kinetic_energy": "Y 48%, Te 39%"}, {"frequency_cm-1": 210, "symmetry": "Bu (⊥ b)", "relative_intensity": 33, "raman_active": false, "kinetic_energy": "S 88%", "motion": "stretches Y–S"}, {"frequency_cm-1": 219, "symmetry": "Ag", "relative_intensity": null, "raman_active": true, "kinetic_energy": "S 79%, Y 21%", "motion": "stretches Y–S"}, {"frequency_cm-1": 221, "symmetry": "Bg", "relative_intensity": null, "raman_active": true, "kinetic_energy": "S 95%", "motion": "stretches Y–S"}, {"frequency_cm-1": 227, "symmetry": "Au (∥ b)", "relative_intensity": 8, "raman_active": false, "kinetic_energy": "S 77%, Y 21%", "motion": "stretches Y–S"}, {"frequency_cm-1": 234, "symmetry": "Bu (⊥ b)", "relative_intensity": 55, "raman_active": false, "kinetic_energy": "S 82%, Y 18%", "motion": "stretches Y–S"}, {"frequency_cm-1": 253, "symmetry": "Ag", "relative_intensity": null, "raman_active": true, "kinetic_energy": "S 66%, Y 34%", "motion": "stretches Y–S"}, {"frequency_cm-1": 258, "symmetry": "Bu (⊥ b)", "relative_intensity": 100, "raman_active": false, "kinetic_energy": "S 74%, Y 26%", "motion": "stretches Y–S"}, {"frequency_cm-1": 259, "symmetry": "Au (∥ b)", "relative_intensity": 50, "raman_active": false, "kinetic_energy": "S 78%, Y 21%", "motion": "stretches Y–S"}, {"frequency_cm-1": 259, "symmetry": "Bg", "relative_intensity": null, "raman_active": true, "kinetic_energy": "S 90%", "motion": "stretches Y–S"}, {"frequency_cm-1": 317, "symmetry": "Bg", "relative_intensity": null, "raman_active": true, "kinetic_energy": "S 94%", "motion": "stretches Y–S"}, {"frequency_cm-1": 323, "symmetry": "Bu (⊥ b)", "relative_intensity": 2, "raman_active": false, "kinetic_energy": "S 96%", "motion": "stretches Y–S"}, {"frequency_cm-1": 327, "symmetry": "Bg", "relative_intensity": null, "raman_active": true, "kinetic_energy": "S 96%", "motion": "stretches Y–S"}]}, "structure": {"cell": {"a": 6.714, "b": 13.805, "c": 6.7, "beta": 103.14}, "sites": [["Y", "8j", 0.2397, 0.3392, 0.7442], ["Te", "2a", 0, 0, 0], ["Te", "4i", 0.3674, 0, 0.6345], ["S", "4g", 0, 0.2826, 0], ["S", "4h", 0, 0.2115, 0.5]], "relaxed_in": "r²SCAN+rVV10", "starting_structure": "a calculated one, made by putting other elements into a structure from the Materials Project or the Crystallography Open Database and relaxing it with the learned potential PET-OMat"}, "ground_state": {"method": "r²SCAN+rVV10", "program": "dft", "energy_above_hull_meV_per_atom": 0, "magnetic_order": "none"}, "notes_on_the_results": {"notes": ["The Born charges, as means over directions and each element's atoms, are 3.84 for Y, −1.56 for Te and −2.67 for S. A line's dipole needn't follow from the mean Born charges, since their principal values run from −3.32 to 0.78 for Te.", "The polar mode at 3 cm⁻¹ is so soft that a small error in the forces would move it far.", "The lowest vibration at Γ, at 3 cm⁻¹, is too near zero to tell whether the crystal would distort."]}, "run_times": {"this_property": ["r²SCAN+rVV10 finite-difference Γ-point phonons with their ground state (11 atoms, 60 k-points): 68 s on 16 vCPUs (AMD EPYC).", "r²SCAN DFPT permittivity and Born charges with their ground state (11 atoms, 60 k-points, 480-point k-mesh for the density and further k-points of its own for the field's response): 2.6 min on 16 vCPUs (AMD EPYC).", "Together these used 60 vCPU-minutes."]}}